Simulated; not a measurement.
{"formula": "YCoGa5", "space_group": "P4/mmm", "property": "surface energy and work function", "of": {"face": "(1 0 0)", "terminations": ["YCoGa2, with 3 Ga at 2.09 Å beneath it as cut", "3 Ga, with YCoGa2 at 2.09 Å beneath it as cut"]}, "method": {"name": "r²SCAN on a slab", "program": "dft", "known_error": "In our r²SCAN tests, work functions were 0.2 eV too low on average and up to 0.7 (37 faces of 16 crystals), and five elements' mean surface energies within 21% of measurement; compounds' are untested."}, "notes": ["The slab has no spin, so any moment that Co would take up at the face is left out.", "The surface stress is rough: in our test on one face of a metal, it went from 0.8 to 1.9 N/m with the mesh and the thickness.", "The cut breaks 21.2 Ga–Ga (2.96 to 2.97 Å), 14.1 Y–Ga (2.96 to 2.97 Å) and 7.1 Co–Ga (2.45 Å) bonds per nm², for the two new faces together.", "The slab's two sides differ, so its energy and stress are their means, and any pair of numbers is in the order of the terminations.", "The slab is bare and stoichiometric. A learned potential (PET-OMat) chose its cut and starting positions, from which r²SCAN relaxed it, with its middle held. A reconstruction may have been missed, and no other thickness was tried."], "structure": {"cell": {"a": 4.186, "c": 6.761}, "sites": [["Y", "1a", 0, 0, 0], ["Co", "1b", 0, 0, 0.5], ["Ga", "1c", 0.5, 0.5, 0], ["Ga", "4i", 0, 0.5, 0.3123]], "relaxed_in": "r²SCAN", "starting_structure": "a calculated one from the Materials Project", "slab": {"atoms": 28, "thickness_A": 16.7, "surface_cell": {"a": 4.19, "b": 6.76, "gamma": 90.0}}}, "values": {"mean_surface_energy_J_per_m2": 1.3, "work_function_eV": [4.03, 4.64], "mean_tensile_surface_stress_averaged_over_directions_N_per_m": 1.8, "outer_atoms_move_out_from_slab_middle_A": [{"Y": 0.06, "Co": -0.14, "Ga": 0.12}, {"Ga": 0.08}]}, "ground_state": {"method": "r²SCAN", "program": "dft", "energy_above_hull_meV_per_atom": 0, "magnetic_order": "none"}, "notes_on_the_results": {"notes": ["Another cut of this face gives 1.39 J/m²."]}, "run_times": {"this_property": ["The learned potential PET-OMat, first guess at the structure, which DFT may not use (7 atoms): 8 s on 4 vCPUs (AMD EPYC).", "The learned potential PET-OMat, screening and relaxations of candidate slabs, 4 runs (at most 112 atoms): from 41 s (1 face) to 3.6 min (13 faces) on 16 vCPUs (AMD EPYC), summing to 6.2 min.", "r²SCAN relaxation in a fixed cell, 5 runs (cell with vacuum): from 9 s (14 atoms, 81 k-points, 4 steps) to 1.7 min (56 atoms, 27 k-points, 6 steps) on 16 vCPUs (AMD EPYC), summing to 4.7 min.", "r²SCAN single point, 4 runs: from 19 s (7 atoms, 1,690 k-points) to 47 s (7 atoms, 1,729 k-points) on 4 vCPUs (AMD EPYC), summing to 2.2 min.", "r²SCAN single point, 6 runs: from 20 s (14 atoms, 832 k-points) to 88 s (56 atoms, 52 k-points, cell with vacuum) on 16 vCPUs (AMD EPYC), summing to 5.3 min.", "Together these used 4.5 vCPU-hours.", "These runs were for 5 cuts of its faces together."]}}